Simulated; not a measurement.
{"pair": "Cl–Br", "atomic_numbers": [17, 35], "series": ["Short-range repulsion between Cl and another atom", "Short-range repulsion between Br and another atom"], "about": "The energy of two neutral atoms as they're pushed together, over that of the separate atoms in the same method. It sets how an ion scatters and slows in plasma etching, sputtering and implantation. Each value is that of the lowest electronic state found with the nuclei at rest. A real collision can be too fast to stay in that state, and can eject electrons, and in a solid the neighbours change the last few eV.", "method": "All-electron calculations in PySCF, spin-unrestricted, with scalar relativity (spin-free X2C), Gaussian nuclei, density fitting and no spin–orbit coupling. The basis is Dyall's uncontracted all-electron triple-zeta one, to which we added even-tempered diffuse functions, and d and f functions in its gaps. It has no counterpoise correction. Of the functionals, r²SCAN is the main one, and only ωB97M-V has a term for dispersion.", "search": "At each distance r²SCAN searched the spins and the numbers of filled σ, π, δ and φ orbitals, in the like double-zeta basis, with real orbitals and the symmetry C2v. It moved one electron at a time, tried the neighbouring distances' configurations and orbitals, and tried opposite spins on the two atoms. The other methods ranked up to twelve of its configurations within 2 eV of its lowest, in that basis. Its own lowest few and each of theirs were then run in the triple-zeta basis, where each method gives its lowest. They all start from r²SCAN's orbitals, so they can miss a state that it puts higher or lacks, as where Hartree–Fock would part the two spins further, or slide into another of the same symmetry. No solution's stability was tested, so one may be a saddle point, and too high. For each free atom, up to eight within 2 eV were run in every method. A d-block atom was also run from every high-spin filling of its s and d orbitals, and of their hybrids. Under about 100 eV, Hartree–Fock then made a like search of its own for the pair, and gives the lower of its two results. MP2 and CCSD(T) weren't run on that search's states.", "correlated_methods": "CCSD(T) is unrestricted MP2 in the triple-zeta basis, plus the difference between CCSD(T) and MP2 in the double-zeta one, without its highest empty orbitals. For the pair it's the lowest over the configurations that are lowest in r²SCAN, ωB97M-V or MP2. A run with an amplitude over 0.6 has broken down, and isn't counted, for the pair or for an atom. CCSD(T) also needs the same Hartree–Fock determinant in both bases. So under 100 eV it isn't given where a jump in the difference between their MP2 correlation energies suggests otherwise, as at about 0.2% of points. MP2 and CCSD(T) correlate the outer 24 of the 52 electrons, and are given only at distances where a gap still lies between those and the rest. In MP2 tests of four heavy pairs that freeze shallow shells, that raised the repulsion by up to 4% at 20 to 110 eV, and by up to 16% at a few eV.", "formulas": "ZBL, Kr–C and Molière aren't calculations of this pair. They're the general screened Coulomb formulas that simulators of sputtering and implantation use, with the last two on Firsov's screening length, as in SDTrimSP's manual (Mutzke et al., report IPP 2019-02).", "numerical_checks": "A sample of 89 pairs was searched again, about twice as widely. Atoms with open d shells are the hardest to search, and there is one such atom in 39 of those pairs, and two in 14. Of the sample's 1845 distances, the second search was over 0.05 eV lower at 5 (at worst by 0.08 eV, for Mg–La at 2.2 Å, or 4% of its energy of 2.11 eV), and the first at 4 (at worst by 0.12 eV, for Br–Zr at 2 Å, or 7.1% of its energy of -1.67 eV). At 24 test geometries of 12 pairs, a much finer grid, exact integrals on the same density, and dropping fewer nearly dependent functions each moved r²SCAN's repulsion by at most 0.004 eV, and at most 0.7%.", "lab_check": "This sort of pair hasn't been checked against measurements, which we have only for pairs of noble gases. Pairs of noble gases missed our check against 26 curves of 14 pairs, which were fitted to the scattering of fast beams between 1954 and 1974, and mostly come from one review (Leonas, Sov. Phys. Usp. 15, 266 (1973)). At the middles of those curves, from 0.4 to 78 eV, r²SCAN's closest approach is off by a mean 5.4% (the mark was 5%, the signed mean is +3.7% and the worst 13%), CCSD(T)'s by 5.4% and the ZBL formula's by 9.7%. In its changes between pairs, of a mean 0.61 Å, r²SCAN is off by 21% (the mark was a third), with the right sign in 219 of the 222 over 0.1 Å.", "free_atoms_in_r²SCAN": {"Cl": {"spin": 1, "highest_filled_level_eV": -8.44}, "Br": {"spin": 1, "highest_filled_level_eV": -7.75}}, "energies_eV": [{"distance_Å": 0.2, "r²SCAN": 11016.7, "LDA": 10994.7, "PBE0": 11013.1, "ωB97M-V": 11018.5, "Hartree–Fock": 11033.4, "ZBL": 10771.1, "Kr–C": 10755.4, "Molière": 10433.8}, {"distance_Å": 0.25, "r²SCAN": 6751.7, "LDA": 6734.8, "PBE0": 6748.7, "ωB97M-V": 6753.2, "Hartree–Fock": 6762.4, "ZBL": 6658.3, "Kr–C": 6719.6, "Molière": 6651.9}, {"distance_Å": 0.3, "r²SCAN": 4383.5, "LDA": 4369.6, "PBE0": 4381.1, "ωB97M-V": 4384.9, "Hartree–Fock": 4391.7, "ZBL": 4355.2, "Kr–C": 4442.1, "Molière": 4528.1}, {"distance_Å": 0.35, "r²SCAN": 3006.6, "LDA": 2994.6, "PBE0": 3004.7, "ωB97M-V": 3008.0, "Hartree–Fock": 3014.1, "ZBL": 2970.7, "Kr–C": 3056.1, "Molière": 3227.0}, {"distance_Å": 0.4, "r²SCAN": 2162.2, "LDA": 2151.5, "PBE0": 2160.8, "ωB97M-V": 2163.7, "Hartree–Fock": 2170.2, "MP2": 2167.8, "CCSD(T)": 2168.3, "ZBL": 2093.8, "Kr–C": 2167.1, "Molière": 2376.3}, {"distance_Å": 0.45, "r²SCAN": 1595.5, "LDA": 1585.8, "PBE0": 1594.6, "ωB97M-V": 1597.1, "Hartree–Fock": 1605.3, "MP2": 1601.7, "CCSD(T)": 1602.5, "ZBL": 1515.3, "Kr–C": 1574.2, "Molière": 1792.2}, {"distance_Å": 0.5, "r²SCAN": 1170.3, "LDA": 1162.8, "PBE0": 1169.4, "ωB97M-V": 1171.6, "Hartree–Fock": 1175.9, "MP2": 1173.3, "CCSD(T)": 1174.0, "ZBL": 1120.7, "Kr–C": 1166.5, "Molière": 1376.0}, {"distance_Å": 0.6, "r²SCAN": 649.8, "LDA": 644.6, "PBE0": 649.5, "ωB97M-V": 651.1, "Hartree–Fock": 653.9, "MP2": 651.0, "CCSD(T)": 651.7, "ZBL": 645.2, "Kr–C": 672.2, "Molière": 842.3}, {"distance_Å": 0.7, "r²SCAN": 394.4, "LDA": 390.3, "PBE0": 394.4, "ωB97M-V": 395.7, "Hartree–Fock": 398.3, "MP2": 395.2, "CCSD(T)": 395.9, "ZBL": 391.3, "Kr–C": 407.5, "Molière": 533.6}, {"distance_Å": 0.8, "r²SCAN": 256.0, "LDA": 252.2, "PBE0": 255.9, "ωB97M-V": 256.7, "Hartree–Fock": 260.3, "MP2": 256.1, "CCSD(T)": 256.9, "ZBL": 246.7, "Kr–C": 256.7, "Molière": 346.0}, {"distance_Å": 0.9, "r²SCAN": 169.6, "LDA": 166.3, "PBE0": 169.6, "ωB97M-V": 170.3, "Hartree–Fock": 174.0, "MP2": 169.7, "CCSD(T)": 170.5, "ZBL": 160.2, "Kr–C": 166.6, "Molière": 228.1}, {"distance_Å": 1.0, "r²SCAN": 111.9, "LDA": 109.0, "PBE0": 111.8, "ωB97M-V": 112.5, "Hartree–Fock": 116.0, "MP2": 112.0, "CCSD(T)": 112.7, "ZBL": 106.6, "Kr–C": 110.7, "Molière": 152.4}, {"distance_Å": 1.1, "r²SCAN": 72.34, "LDA": 69.85, "PBE0": 72.25, "ωB97M-V": 72.8, "Hartree–Fock": 75.92, "MP2": 72.28, "CCSD(T)": 72.99, "ZBL": 72.34, "Kr–C": 74.84, "Molière": 102.8}, {"distance_Å": 1.2, "r²SCAN": 45.6, "LDA": 43.5, "PBE0": 45.52, "ωB97M-V": 45.99, "Hartree–Fock": 48.69, "MP2": 45.52, "CCSD(T)": 46.14, "ZBL": 50.0, "Kr–C": 51.32, "Molière": 69.95}, {"distance_Å": 1.3, "r²SCAN": 27.92, "LDA": 26.14, "PBE0": 27.86, "ωB97M-V": 28.25, "Hartree–Fock": 30.59, "MP2": 27.83, "CCSD(T)": 28.38, "ZBL": 35.11, "Kr–C": 35.58, "Molière": 47.93}, {"distance_Å": 1.4, "r²SCAN": 16.39, "LDA": 14.84, "PBE0": 16.33, "ωB97M-V": 16.65, "Hartree–Fock": 18.73, "MP2": 16.29, "CCSD(T)": 16.78, "ZBL": 25.01, "Kr–C": 24.89, "Molière": 33.03}, {"distance_Å": 1.5, "r²SCAN": 8.938, "LDA": 7.575, "PBE0": 8.881, "ωB97M-V": 9.139, "Hartree–Fock": 11.03, "MP2": 8.838, "CCSD(T)": 9.271, "ZBL": 18.06, "Kr–C": 17.54, "Molière": 22.89}, {"distance_Å": 1.6, "r²SCAN": 4.18, "LDA": 2.948, "PBE0": 4.126, "ωB97M-V": 4.331, "Hartree–Fock": 6.088, "MP2": 4.085, "CCSD(T)": 4.468, "ZBL": 13.21, "Kr–C": 12.43, "Molière": 15.93}, {"distance_Å": 1.8, "r²SCAN": -0.625, "LDA": -1.695, "PBE0": -0.666, "ωB97M-V": -0.544, "Hartree–Fock": 1.082, "MP2": -0.691, "CCSD(T)": -0.394, "ZBL": 7.299, "Kr–C": 6.334, "Molière": 7.801}, {"distance_Å": 2.0, "r²SCAN": -2.215, "LDA": -3.196, "PBE0": -2.226, "ωB97M-V": -2.156, "Hartree–Fock": -0.549, "MP2": -2.227, "CCSD(T)": -2.011, "ZBL": 4.193, "Kr–C": 3.275, "Molière": 3.869}], "closest_approach": {"about": "The turning point of a head-on collision with that energy in the centre-of-mass frame, by interpolating each method's energies.", "values": [{"energy_eV": 1, "distance_Å": {"r²SCAN": 1.706, "LDA": 1.661, "PBE0": 1.704, "ωB97M-V": 1.711, "Hartree–Fock": 1.806, "MP2": 1.702, "CCSD(T)": 1.717, "ZBL": 2.574, "Kr–C": 2.368, "Molière": 2.394}, "formulas'_errors_in_%_of_r²SCAN's_distance": {"ZBL": 50.8, "Kr–C": 38.8, "Molière": 40.3}, "of_the_methods_but_Hartree–Fock": {"spread_in_%_of_r²SCAN's_distance": 3.3, "against_ZBL": "all stop the atoms closer together"}}, {"energy_eV": 3, "distance_Å": {"r²SCAN": 1.634, "LDA": 1.599, "PBE0": 1.632, "ωB97M-V": 1.638, "Hartree–Fock": 1.697, "MP2": 1.631, "CCSD(T)": 1.642, "ZBL": 2.127, "Kr–C": 2.027, "Molière": 2.073}, "formulas'_errors_in_%_of_r²SCAN's_distance": {"ZBL": 30.2, "Kr–C": 24.1, "Molière": 26.9}, "of_the_methods_but_Hartree–Fock": {"spread_in_%_of_r²SCAN's_distance": 2.7, "against_ZBL": "all stop the atoms closer together"}}, {"energy_eV": 10, "distance_Å": {"r²SCAN": 1.483, "LDA": 1.461, "PBE0": 1.482, "ωB97M-V": 1.486, "Hartree–Fock": 1.517, "MP2": 1.481, "CCSD(T)": 1.488, "ZBL": 1.692, "Kr–C": 1.664, "Molière": 1.73}, "formulas'_errors_in_%_of_r²SCAN's_distance": {"ZBL": 14.1, "Kr–C": 12.2, "Molière": 16.7}, "of_the_methods_but_Hartree–Fock": {"spread_in_%_of_r²SCAN's_distance": 1.8, "against_ZBL": "all stop the atoms closer together"}}, {"energy_eV": 30, "distance_Å": {"r²SCAN": 1.286, "LDA": 1.274, "PBE0": 1.285, "ωB97M-V": 1.288, "Hartree–Fock": 1.304, "MP2": 1.285, "CCSD(T)": 1.289, "ZBL": 1.346, "Kr–C": 1.347, "Molière": 1.426}, "formulas'_errors_in_%_of_r²SCAN's_distance": {"ZBL": 4.7, "Kr–C": 4.8, "Molière": 10.9}, "of_the_methods_but_Hartree–Fock": {"spread_in_%_of_r²SCAN's_distance": 1.2, "against_ZBL": "all stop the atoms closer together"}}, {"energy_eV": 100, "distance_Å": {"r²SCAN": 1.026, "LDA": 1.02, "PBE0": 1.026, "ωB97M-V": 1.028, "Hartree–Fock": 1.036, "MP2": 1.026, "CCSD(T)": 1.028, "ZBL": 1.016, "Kr–C": 1.026, "Molière": 1.107}, "formulas'_errors_in_%_of_r²SCAN's_distance": {"ZBL": -1.0, "Kr–C": -0.1, "Molière": 7.9}, "of_the_methods_but_Hartree–Fock": {"spread_in_%_of_r²SCAN's_distance": 0.8, "against_ZBL": "all stop the atoms farther apart"}}, {"energy_eV": 300, "distance_Å": {"r²SCAN": 0.762, "LDA": 0.759, "PBE0": 0.762, "ωB97M-V": 0.763, "Hartree–Fock": 0.766, "MP2": 0.763, "CCSD(T)": 0.763, "ZBL": 0.757, "Kr–C": 0.765, "Molière": 0.834}, "formulas'_errors_in_%_of_r²SCAN's_distance": {"ZBL": -0.7, "Kr–C": 0.4, "Molière": 9.4}, "of_the_methods_but_Hartree–Fock": {"spread_in_%_of_r²SCAN's_distance": 0.5, "against_ZBL": "all stop the atoms farther apart"}}, {"energy_eV": 1000, "distance_Å": {"r²SCAN": 0.526, "LDA": 0.525, "PBE0": 0.526, "ωB97M-V": 0.526, "Hartree–Fock": 0.526, "MP2": 0.526, "CCSD(T)": 0.526, "ZBL": 0.52, "Kr–C": 0.527, "Molière": 0.564}, "formulas'_errors_in_%_of_r²SCAN's_distance": {"ZBL": -1.1, "Kr–C": 0.2, "Molière": 7.3}, "of_the_methods_but_Hartree–Fock": {"spread_in_%_of_r²SCAN's_distance": 0.3, "against_ZBL": "all stop the atoms farther apart"}}, {"energy_eV": 3000, "distance_Å": {"r²SCAN": 0.3503, "LDA": 0.3497, "PBE0": 0.3502, "ωB97M-V": 0.3504, "Hartree–Fock": 0.3507, "ZBL": 0.3487, "Kr–C": 0.3526, "Molière": 0.3615}, "formulas'_errors_in_%_of_r²SCAN's_distance": {"ZBL": -0.5, "Kr–C": 0.7, "Molière": 3.2}, "of_the_methods_but_Hartree–Fock": {"spread_in_%_of_r²SCAN's_distance": 0.2, "against_ZBL": "all stop the atoms farther apart"}}]}, "momentum_transfer_cross_section": {"about": "The classical scattering integral of 1 − cos θ over the impact area, at that energy in the centre-of-mass frame, by our own quadrature. A calculated curve counts only where it's positive, so the pair's attraction is left out. The nuclear stopping is the energy that the moving atom loses to one at rest, integrated over the impact area, and so is that area times half its loss in a head-on collision. It's for the elements' mean masses, and leaves out electronic stopping.", "values": [{"energy_eV": 100, "area_Å²": {"r²SCAN": 3.88, "LDA": 3.83, "PBE0": 3.88, "ωB97M-V": 3.89, "Hartree–Fock": 3.95, "MP2": 3.88, "CCSD(T)": 3.9, "ZBL": 3.86, "Kr–C": 3.93, "Molière": 4.52}, "formulas'_errors_in_%_of_r²SCAN's_area": {"ZBL": -0.5, "Kr–C": 1.2, "Molière": 16.4}, "nuclear_stopping": {"Cl on Br": {"energy_in_the_laboratory_eV": 144, "eV_Å²": {"r²SCAN": 239.0, "ZBL": 237.0}}, "Br on Cl": {"energy_in_the_laboratory_eV": 325, "eV_Å²": {"r²SCAN": 538.0, "ZBL": 535.0}}}}, {"energy_eV": 300, "area_Å²": {"r²SCAN": 2.3, "LDA": 2.28, "PBE0": 2.3, "ωB97M-V": 2.31, "Hartree–Fock": 2.33, "MP2": 2.3, "CCSD(T)": 2.31, "ZBL": 2.21, "Kr–C": 2.27, "Molière": 2.68}, "formulas'_errors_in_%_of_r²SCAN's_area": {"ZBL": -3.9, "Kr–C": -1.6, "Molière": 16.4}, "nuclear_stopping": {"Cl on Br": {"energy_in_the_laboratory_eV": 433, "eV_Å²": {"r²SCAN": 425.0, "ZBL": 408.0}}, "Br on Cl": {"energy_in_the_laboratory_eV": 976, "eV_Å²": {"r²SCAN": 957.0, "ZBL": 920.0}}}}, {"energy_eV": 1000, "area_Å²": {"r²SCAN": 1.11, "LDA": 1.11, "PBE0": 1.11, "ωB97M-V": 1.11, "Hartree–Fock": 1.11, "MP2": 1.11, "CCSD(T)": 1.11, "ZBL": 1.09, "Kr–C": 1.12, "Molière": 1.32}, "formulas'_errors_in_%_of_r²SCAN's_area": {"ZBL": -1.6, "Kr–C": 1.1, "Molière": 18.6}, "nuclear_stopping": {"Cl on Br": {"energy_in_the_laboratory_eV": 1444, "eV_Å²": {"r²SCAN": 683.0, "ZBL": 672.0}}, "Br on Cl": {"energy_in_the_laboratory_eV": 3254, "eV_Å²": {"r²SCAN": 1540.0, "ZBL": 1510.0}}}}, {"energy_eV": 3000, "area_Å²": {"r²SCAN": 0.532, "LDA": 0.53, "PBE0": 0.532, "ωB97M-V": 0.532, "Hartree–Fock": 0.534, "ZBL": 0.518, "Kr–C": 0.532, "Molière": 0.587}, "formulas'_errors_in_%_of_r²SCAN's_area": {"ZBL": -2.6, "Kr–C": 0.0, "Molière": 10.2}, "nuclear_stopping": {"Cl on Br": {"energy_in_the_laboratory_eV": 4331, "eV_Å²": {"r²SCAN": 981.0, "ZBL": 956.0}}, "Br on Cl": {"energy_in_the_laboratory_eV": 9762, "eV_Å²": {"r²SCAN": 2210.0, "ZBL": 2150.0}}}}]}, "electronic_states": {"about": "In r²SCAN. The screening is the energy as a share of the bare nuclei's repulsion. The spin is the excess of electrons with one spin over those with the other, or 2S. Where S² is well over S(S + 1), the determinant mixes several spin states, and its spin needn't be the true ground state's. Other methods' spins are given where their lowest configuration's differs. A dipole is positive if the second atom's end is. The next configuration's energy is over the lowest's, and is given only where one that was run lies within 1 eV. It has to differ in its numbers of σ, π, δ or φ electrons, or of doubly filled orbitals.", "values": [{"distance_Å": 0.2, "screening": 0.257, "electrons": "21 σ, 24 π, 7 δ", "spin": 2, "S²": 2.0, "highest_filled_level_eV": -4.77, "dipole_D": -1.34, "starts_tried": 16}, {"distance_Å": 0.25, "screening": 0.197, "electrons": "21 σ, 24 π, 7 δ", "spin": 2, "S²": 2.0, "highest_filled_level_eV": -4.09, "dipole_D": -2.38, "next_configuration_eV": 0.03, "starts_tried": 17}, {"distance_Å": 0.3, "screening": 0.153, "electrons": "22 σ, 24 π, 6 δ", "spin": 2, "S²": 2.0, "highest_filled_level_eV": -5.88, "dipole_D": -2.79, "next_configuration_eV": 0.99, "starts_tried": 17}, {"distance_Å": 0.35, "screening": 0.123, "electrons": "22 σ, 24 π, 6 δ", "spin": 2, "S²": 2.0, "highest_filled_level_eV": -5.08, "dipole_D": -3.44, "next_configuration_eV": 0.69, "starts_tried": 14}, {"distance_Å": 0.4, "screening": 0.101, "electrons": "22 σ, 23 π, 7 δ", "spin": 2, "S²": 2.01, "highest_filled_level_eV": -4.08, "dipole_D": -1.87, "next_configuration_eV": 0.37, "starts_tried": 18}, {"distance_Å": 0.45, "screening": 0.0838, "electrons": "22 σ, 23 π, 7 δ", "spin": 2, "S²": 2.0, "highest_filled_level_eV": -3.21, "dipole_D": -2.3, "next_configuration_eV": 0.51, "starts_tried": 21}, {"distance_Å": 0.5, "screening": 0.0683, "electrons": "24 σ, 22 π, 6 δ", "spin": 4, "S²": 6.01, "highest_filled_level_eV": -3.32, "dipole_D": 0.59, "next_configuration_eV": 0.15, "starts_tried": 24}, {"distance_Å": 0.6, "screening": 0.0455, "electrons": "24 σ, 22 π, 6 δ", "spin": 4, "S²": 6.01, "highest_filled_level_eV": -4.37, "dipole_D": 0.57, "starts_tried": 20}, {"distance_Å": 0.7, "screening": 0.0322, "electrons": "24 σ, 22 π, 6 δ", "spin": 4, "S²": 6.01, "highest_filled_level_eV": -3.64, "dipole_D": 0.8, "starts_tried": 18}, {"distance_Å": 0.8, "screening": 0.0239, "electrons": "24 σ, 24 π, 4 δ", "spin": 0, "S²": 0.0, "highest_filled_level_eV": -3.89, "dipole_D": -0.12, "spin_in_other_methods": {"Hartree–Fock": 4}, "next_configuration_eV": 0.21, "starts_tried": 16}, {"distance_Å": 0.9, "screening": 0.0178, "electrons": "24 σ, 24 π, 4 δ", "spin": 0, "S²": 0.0, "highest_filled_level_eV": -3.97, "dipole_D": -0.27, "starts_tried": 9}, {"distance_Å": 1.0, "screening": 0.0131, "electrons": "24 σ, 24 π, 4 δ", "spin": 0, "S²": 0.0, "highest_filled_level_eV": -4.09, "dipole_D": -0.44, "starts_tried": 6}, {"distance_Å": 1.1, "screening": 0.00929, "electrons": "24 σ, 24 π, 4 δ", "spin": 0, "S²": 0.0, "highest_filled_level_eV": -4.28, "dipole_D": -0.51, "starts_tried": 5}, {"distance_Å": 1.2, "screening": 0.00639, "electrons": "24 σ, 24 π, 4 δ", "spin": 0, "S²": 0.0, "highest_filled_level_eV": -4.55, "dipole_D": -0.5, "starts_tried": 5}, {"distance_Å": 1.3, "screening": 0.00424, "electrons": "24 σ, 24 π, 4 δ", "spin": 0, "S²": 0.0, "highest_filled_level_eV": -4.86, "dipole_D": -0.43, "starts_tried": 5}, {"distance_Å": 1.4, "screening": 0.00268, "electrons": "24 σ, 24 π, 4 δ", "spin": 0, "S²": 0.0, "highest_filled_level_eV": -5.2, "dipole_D": -0.33, "starts_tried": 5}, {"distance_Å": 1.5, "screening": 0.00156, "electrons": "24 σ, 24 π, 4 δ", "spin": 0, "S²": 0.0, "highest_filled_level_eV": -5.55, "dipole_D": -0.21, "starts_tried": 5}, {"distance_Å": 1.6, "screening": 0.000781, "electrons": "24 σ, 24 π, 4 δ", "spin": 0, "S²": 0.0, "highest_filled_level_eV": -5.9, "dipole_D": -0.09, "starts_tried": 5}, {"distance_Å": 1.8, "screening": -0.000131, "electrons": "24 σ, 24 π, 4 δ", "spin": 0, "S²": 0.0, "highest_filled_level_eV": -6.52, "dipole_D": 0.15, "starts_tried": 5}, {"distance_Å": 2.0, "screening": -0.000517, "electrons": "24 σ, 24 π, 4 δ", "spin": 0, "S²": 0.0, "highest_filled_level_eV": -7.04, "dipole_D": 0.37, "starts_tried": 6}]}, "convergence_with_the_basis": [{"distance_Å": 0.35, "r²SCAN_eV": {"double_zeta": 3033.8, "triple_zeta": 3006.6, "quadruple_zeta": 3004.1}, "triple_over_quadruple_in_%": 0.1}, {"distance_Å": 0.8, "r²SCAN_eV": {"double_zeta": 258.2, "triple_zeta": 256.0, "quadruple_zeta": 255.5}, "triple_over_quadruple_in_%": 0.2}, {"distance_Å": 1.3, "r²SCAN_eV": {"double_zeta": 28.3, "triple_zeta": 27.92, "quadruple_zeta": 27.88}, "triple_over_quadruple_in_%": 0.2}, {"distance_Å": 1.6, "r²SCAN_eV": {"double_zeta": 4.28, "triple_zeta": 4.18, "quadruple_zeta": 4.152}, "triple_over_quadruple_in_%": 0.7}], "against_VASP": {"about": "How close VASP's PAW files can come. These are other runs than those above: r²SCAN without spin and with Fermi smearing of 0.3 eV, for the pair and its atoms, so that both codes treat spin and occupations alike. The values are free energies. VASP had its PBE-made files, a cubic box of 11 Å and the stated cutoff. Its error is against PySCF with all electrons, and includes those of its frozen cores, its overlapping spheres, its cutoff and its box, and that of PySCF's basis. The box's reached 3.5% in tests with Cs, at 3 eV. VASP's error is given as a percentage only where the all-electron repulsion is over 3 eV. A null is a run that didn't converge or finish, as VASP's may not where its spheres overlap far.", "values": [{"distance_Å": 0.8, "all_electrons_eV": 256.1, "VASP_eV": {"Cl and Br at 400 eV": 279.0, "Cl_h and Br_GW at 900 eV": 268.8}, "error_in_%": {"Cl and Br at 400 eV": 8.9, "Cl_h and Br_GW at 900 eV": 4.9}}, {"distance_Å": 0.9, "all_electrons_eV": 170.0, "VASP_eV": {"Cl and Br at 400 eV": 192.1, "Cl_h and Br_GW at 900 eV": 185.4}, "error_in_%": {"Cl and Br at 400 eV": 13.0, "Cl_h and Br_GW at 900 eV": 9.1}}, {"distance_Å": 1.0, "all_electrons_eV": 112.4, "VASP_eV": {"Cl and Br at 400 eV": 126.4, "Cl_h and Br_GW at 900 eV": 121.8}, "error_in_%": {"Cl and Br at 400 eV": 12.5, "Cl_h and Br_GW at 900 eV": 8.4}}, {"distance_Å": 1.1, "all_electrons_eV": 72.79, "VASP_eV": {"Cl and Br at 400 eV": 79.96, "Cl_h and Br_GW at 900 eV": 76.95}, "error_in_%": {"Cl and Br at 400 eV": 9.8, "Cl_h and Br_GW at 900 eV": 5.7}}, {"distance_Å": 1.2, "all_electrons_eV": 46.06, "VASP_eV": {"Cl and Br at 400 eV": 49.03, "Cl_h and Br_GW at 900 eV": 47.4}, "error_in_%": {"Cl and Br at 400 eV": 6.5, "Cl_h and Br_GW at 900 eV": 2.9}}, {"distance_Å": 1.3, "all_electrons_eV": 28.38, "VASP_eV": {"Cl and Br at 400 eV": 29.25, "Cl_h and Br_GW at 900 eV": 28.62}, "error_in_%": {"Cl and Br at 400 eV": 3.1, "Cl_h and Br_GW at 900 eV": 0.8}}, {"distance_Å": 1.4, "all_electrons_eV": 16.84, "VASP_eV": {"Cl and Br at 400 eV": 16.9, "Cl_h and Br_GW at 900 eV": 16.79}, "error_in_%": {"Cl and Br at 400 eV": 0.4, "Cl_h and Br_GW at 900 eV": -0.3}}, {"distance_Å": 1.5, "all_electrons_eV": 9.396, "VASP_eV": {"Cl and Br at 400 eV": 9.252, "Cl_h and Br_GW at 900 eV": 9.298}, "error_in_%": {"Cl and Br at 400 eV": -1.5, "Cl_h and Br_GW at 900 eV": -1.0}}, {"distance_Å": 1.6, "all_electrons_eV": 4.638, "VASP_eV": {"Cl and Br at 400 eV": 4.494, "Cl_h and Br_GW at 900 eV": 4.551}, "error_in_%": {"Cl and Br at 400 eV": -3.1, "Cl_h and Br_GW at 900 eV": -1.9}}, {"distance_Å": 1.8, "all_electrons_eV": -0.167, "VASP_eV": {"Cl and Br at 400 eV": -0.255, "Cl_h and Br_GW at 900 eV": -0.233}}, {"distance_Å": 2.0, "all_electrons_eV": -1.76, "VASP_eV": {"Cl and Br at 400 eV": -1.815, "Cl_h and Br_GW at 900 eV": -1.806}}]}, "run_times": ["a free atom's levels in PySCF, in r²SCAN and then Hartree–Fock, to choose its frozen core, 2 runs (1 atoms): 2 to 5 s each on 16 vCPUs (AMD EPYC).", "all-electron runs of a free atom in PySCF: a search of its configurations in r²SCAN, and then LDA, PBE0, ωB97M-V, Hartree–Fock, MP2 and CCSD(T), 2 runs (1 atoms): 6 to 13 s each on 16 vCPUs (AMD EPYC).", "all-electron runs of the pair at each distance in PySCF: a search of its configurations in r²SCAN, and then LDA, PBE0, ωB97M-V, Hartree–Fock, MP2 and CCSD(T) (2 atoms): 668 s on 32 vCPUs (Intel Xeon).", "a search of the pair's configurations, in all-electron Hartree–Fock in PySCF (2 atoms): 163 s on 16 vCPUs (AMD EPYC).", "all-electron r²SCAN single points without spin in PySCF, of the pair and its atoms (2 atoms): 76 s on 16 vCPUs (AMD EPYC)."]}